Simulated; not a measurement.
{"property": "binding of a point defect to a dislocation", "host": "AlAs", "host_structure": "zinc-blende", "dislocation": "90° Shockley partial", "burgers_vector": "1/6⟨112⟩, 2.32 Å long", "line": "⟨110⟩", "glide_plane": "{111}", "core": "As core", "form": "glide set, with the double-period reconstruction", "defect": "Cu in place of Al", "series": ["Substitutes for Al, and its vacancy, at the 90° Shockley partial (As core; double period) in AlAs, by defect", "Cu in place of Al at the dislocations of AlAs, by dislocation"], "definition": "The defect's energy in the perfect crystal less that at its best place found at the core, each over the same cell without it, so that a positive value means attraction. The defect is defined by the atoms added and removed, and may take any shape. The main value has the Fermi level at the middle of each method's own gap, and on each side the charge that HSE06 makes stable there, among those found. The cores' own bands keep their filling.", "cell": "A periodic cell of 576 atoms, 16.1 Å long along the line, has two straight dislocations of opposite sign, joined by a ribbon of intrinsic stacking fault. Each lies 20 Å from the nearest other, and the cell was strained to cancel its mean stress, except along the line. The two cores are chemically unlike, and can carry opposite charges, which shifts each one's electrostatic potential. One dislocation takes the defect.", "method": "Plane-wave PAW DFT in our DFT code, at 0 K, with no vibrations or spin–orbit coupling. Every run has a cutoff of 330 eV (the middle of its fade, and below the program's default for many elements), with our DFT code's larger frozen core for As, and Gaussian smearing of 0.01 eV. r²SCAN relaxed the structures, at its own lattice. The values in HSE06 and a dielectric-dependent r²SCAN hybrid (12.1% exact exchange, which is 1/ε∞ in r²SCAN) are single points on those. Each supercell's energy follows our DFT code's search for lower electronic states, magnetic ones included. The reference is a perfect supercell of 576 atoms with the same length along the line. Forces are under 0.02 eV/Å, at the k-point (¼, ¼, ¼). Charged cells have Kumagai and Oba's correction, with r²SCAN's static permittivity (a mean of 10.3), and the two cells are aligned by the potential at the atoms farthest from the cores. A charge counts only where our own test finds its carriers bound to the defect, and not spread through the cell or along a core. A carrier that only a hybrid's own relaxation would trap is missed.", "search": "At the core the learned potential PET-MAD made 65 relaxations, from unlike sites and from random leaps. At each charge of the main search another learned potential relaxed 45 starts. DFT relaxed 19 structures: the lowest of those and some sites picked for their strain or bonding, and at other charges its own lowest and some with a bond opened, and some for their likeness to the crystal's best. The perfect crystal was searched likewise, with 7 in DFT.", "known_errors": "This kind of calculation missed its small check against measurements. In Si, r²SCAN binds neutral O 44% and neutral B 90% more strongly than measured, and neutral Au 53% more weakly, though measurements average over sites. A weaker check of sites, mostly against images of nitride alloys, passed with 9 of 10: in eight cases in GaN, AlN and diamond (four from one experiment) r²SCAN puts the solute on the observed side of the core, as its size alone would, and in GaN it picks the dislocation that gathers more Al, but not the one that gathers more Mg. Binding energies in other hosts, and the charge levels, are unchecked. In 15 repeats, a cell with 1.8 times the atoms changed r²SCAN's binding by 0.025 eV (3%) on average, and by up to 0.08 eV (20%) for a charged dopant in GaAs. In 5, a longer line changed it by 0.016 eV (1%) on average. In 29 random cases, two searches from different seeds, one twice as wide and neither with exchanges of atoms, gave main values within 0.05 eV in 25. For a vacancy and an interstitial in SiC they differed by 0.6 and 0.7 eV (19 and 66%). In 6 cases the energy at some charge differed by over 0.1 eV, so the other charges and the levels are less sure. On 67 bindings in 14 semiconductors, r²SCAN in VASP differed by 0.024 eV (2%) on average, and at most by 0.18 eV (43%), for Cu in InP. That leaves out five in which VASP ended in another spin state, and those in which it gave no value. In 58 tests of r²SCAN, PBEsol and RPBE on small cells, these settings gave forces within 0.5% of those at 600 eV with the default cores.", "doubts": ["A charged defect's binding here includes the electrostatic potential of a charged line, which depends on the distance to the other core, and in a real crystal on its screening."], "charge": {"at_the_core": -2, "in_the_perfect_crystal": -1}, "binding_energy_eV": {"r²SCAN": 1.36, "HSE06": 1.4, "dielectric-dependent r²SCAN hybrid": 1.39}, "agreement": "All find attraction. They span 0.04 eV, or 3% of their mean size.", "by_charge": {"+2": {"r²SCAN at the core": "not calculated", "r²SCAN in the perfect crystal": "leaves holes in a band"}, "+1": {"r²SCAN at the core": "changes the other dislocation's bonds, probably by passing carriers to it", "r²SCAN in the perfect crystal": "4 As at 2.40–2.41 Å, 3.0 μB"}, "0": {"r²SCAN at the core": "changes the other dislocation's bonds, probably by passing carriers to it", "r²SCAN in the perfect crystal": "4 As at 2.37–2.43 Å, 2.0 μB"}, "−1": {"r²SCAN at the core": "leaves holes in a band", "r²SCAN in the perfect crystal": "4 As at 2.40 Å, 1.0 μB", "binding_eV": {"HSE06": 0.15}}, "−2": {"r²SCAN at the core": "4 As at 2.37–2.45 Å, 0.0 μB", "r²SCAN in the perfect crystal": "4 As at 2.38–2.39 Å, 0.0 μB", "binding_eV": {"r²SCAN": 1.4, "HSE06": 1.4}}, "−3": {"r²SCAN at the core": "4 As at 2.35–2.43 Å, 1.0 μB, but not stable while the clean core is neutral, so the core itself may hold these carriers", "r²SCAN in the perfect crystal": "not calculated"}}, "charge_levels": {"about": "Transitions between the charges that count, in eV above the perfect crystal's valence edge, so with no shallow, hydrogen-like ones. HSE06 has only the charges that r²SCAN makes stable, or nearly so, in or near its gap, at the core or in the crystal. The core's are given only within the window in which the clean core stays neutral, as judged by the clean array's bands and by opening a bond to trap two carriers. Here it's narrowed by a deeper trap, which separate runs found by relaxing a guest's charged form without the guest.", "r²SCAN": {"crystal's_gap": 1.81, "in_the_perfect_crystal": {"+1/0": 0.06, "0/−1": 0.41, "−1/−2": 0.95}, "window": [0.78, 0.96], "at_the_core": "none found", "binding_eV_with_the_Fermi_level_at_the_window's_ends": [1.23, 1.4]}, "HSE06": {"crystal's_gap": 2.09, "in_the_perfect_crystal": {"+1/0": 0.08, "0/−1": 0.47, "−1/−2": 1.05}, "window": [0.77, 1.23], "at_the_core": "none found", "binding_eV_with_the_Fermi_level_at_the_window's_ends": [1.13, 1.4]}}, "structures_in_r²SCAN": {"about": "Of the main states. Atoms are given in Å from the guest, with z along the line, and at the core y normal to {111}. The crystal's nearest neighbours are 2.46 Å apart. A Löwdin charge depends on its basis, and suits only a comparison of the two places.", "clean_core": {"period_ang": 8.03, "in_8.03_ang_of_line": {"rings_of_3_4_5_or_7_atoms": {"5": 4, "7": 8}, "atoms_without_their_four_usual_neighbours": {"As bonded to 3 Al and 1 As": 4}}, "shortest_and_longest_bonds_ang": {"Al–As": [2.39, 2.56], "As–As": [2.51, 2.51]}, "least_and_greatest_bond_angle_deg": [94, 133]}, "at_the_core": {"ang_from_the_core's_middle": 0.8, "side": "away from the extra half-plane (stretched)", "clean_site's_Voronoi_volume_percent_over_the_crystal's": 2.6, "clean_site's_neighbours": {"As": 4}, "electron's_potential_energy_at_the_clean_site_over_the_far_atoms'_eV": -0.67, "nearest_atoms": "4 As at 2.37–2.45 Å", "ang_off_its_site": 0.08, "host_atoms_that_moved_over_0.3_bonds": 0, "Lowdin_charge_e": 0.74, "moment_added_to_the_cell_muB": 0.0, "charge_correction_eV": 0.28, "atoms": ["Cu 0.00 0.00 0.00", "As 1.32 -0.96 -1.71", "As -2.13 -0.93 -0.61", "As 0.10 -1.00 2.20", "As 0.75 2.29 -0.43", "Al -0.38 3.14 1.52", "Al -3.30 -0.05 1.30", "Al 0.62 -3.39 1.72", "As 3.70 -1.04 -0.82", "As -2.82 2.39 1.47", "Al -0.37 3.19 -2.41", "Al -3.09 -0.04 -2.61", "As -2.18 -1.05 3.24", "Al 0.87 -3.35 -2.32", "Al 1.48 -0.02 3.91", "Al -2.57 -3.32 -0.55", "Al 1.52 -0.02 -4.02", "As 0.89 2.39 3.60"]}, "in_the_perfect_crystal": {"nearest_atoms": "4 As at 2.40 Å", "ang_off_its_site": 0.01, "host_atoms_that_moved_over_0.3_bonds": 0, "Lowdin_charge_e": 0.82, "moment_added_to_the_cell_muB": 1.0, "guest's_Hirshfeld_moment_muB": 0.3, "charge_correction_eV": 0.08, "atoms": ["Cu 0.00 0.00 0.00", "As -2.28 -0.75 0.05", "As 1.13 -0.84 1.94", "As 1.18 -0.75 -1.95", "As -0.03 2.40 -0.07", "Al 1.17 -3.19 -1.98", "Al -2.30 -3.19 0.03", "Al -1.15 3.24 1.94", "Al 2.27 3.24 -0.03", "Al 3.42 -0.03 1.99", "Al 0.02 -0.03 3.96", "Al -3.45 0.01 -1.95", "Al 0.03 0.01 -3.97", "Al 1.18 -3.26 2.04", "Al -3.50 -0.01 2.00", "Al 3.48 -0.01 -2.04", "Al -1.16 3.30 -2.02"]}}, "run_times": ["r²SCAN relaxation of the host alone in the dipole's cell, with a search for lower electronic states, in our DFT code (576 atoms): 30 s on one H100.", "a search of a defect's sites and shapes, with the learned potential PET-MAD, 2 runs (576 atoms): 185 to 248 s each on 16 vCPUs (AMD EPYC).", "r²SCAN relaxation of the defect in the dipole's cell, with a search for lower electronic states, in our DFT code, 19 runs (576 atoms): 50 to 362 s each on one H100.", "relaxations with a learned potential, and not DFT, 11 runs (576 atoms): 3 to 9 s each on one shared H100.", "HSE06 single point of the defect in the dipole's cell, with a search for lower electronic states, in our DFT code, 4 runs (576 atoms): 61 to 221 s each on one H100.", "HSE06 single point of the host alone in the dipole's cell, with a search for lower electronic states, in our DFT code (576 atoms): 49 s on one H100.", "r²SCAN relaxation of carriers that the clean core traps, in the dipole's cell, with a search for lower electronic states, in our DFT code, 2 runs (576 atoms): 32 to 213 s each on one H100.", "HSE06 single point of carriers that the clean core traps, in the dipole's cell, with a search for lower electronic states, in our DFT code (576 atoms): 50 s on one H100.", "dielectric-dependent r²SCAN hybrid single point of the defect in the dipole's cell, with a search for lower electronic states, in our DFT code, 2 runs (576 atoms): 81 to 88 s each on one H100.", "dielectric-dependent r²SCAN hybrid single point of the host alone in the dipole's cell, with a search for lower electronic states, in our DFT code (576 atoms): 77 s on one H100.", "r²SCAN relaxation of the host alone in the perfect supercell, with a search for lower electronic states, in our DFT code (576 atoms): 24 s on one H100.", "r²SCAN relaxation of the defect in the perfect supercell, with a search for lower electronic states, in our DFT code, 7 runs (576 atoms): 39 to 397 s each on one H100.", "HSE06 single point of the defect in the perfect supercell, with a search for lower electronic states, in our DFT code, 4 runs (576 atoms): 60 to 100 s each on one H100.", "HSE06 single point of the host alone in the perfect supercell, with a search for lower electronic states, in our DFT code (576 atoms): 50 s on one H100.", "dielectric-dependent r²SCAN hybrid single point of the defect in the perfect supercell, with a search for lower electronic states, in our DFT code (576 atoms): 118 s on one H100.", "dielectric-dependent r²SCAN hybrid single point of the host alone in the perfect supercell, with a search for lower electronic states, in our DFT code (576 atoms): 72 s on one H100."]}